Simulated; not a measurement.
{"formula": "TlBa6I5", "space_group": "C2/m", "property": "orbital make-up of the electronic states", "method": {"name": "r²SCAN+rVV10, with Löwdin's projections of the states", "program": "our DFT code", "known_error": "In our tests on 61 crystals, our DFT code and VASP agreed within 0.05 eV on a centre and 1 point on a share nine times in ten, but another choice of orbitals often changes a share by 10 to 60% of itself, and typically moves a centre by 0.1 eV, or by 0.3 for an early metal's d and 0.7 for a metal's p."}, "notes": ["Our DFT code projects the states on free atoms' orbitals, made orthogonal by Löwdin's method, and our own script averages over energy, so counts and shares are approximate.", "A shell's centre is the mean energy of the middle 80% of its filled states, over all its element's atoms, and its marks are the means around their 10% and 90% points. Its count includes its share of the bonds, so a formally empty shell has one too.", "Energies are from the Fermi level, and states are counted down to −17 eV. A shell may have gaps between its marks, so its centre is a mean and needn't be a level. Weight in a distant band can pull a mark far out, and the centre too.", "Densities of states are of both spins, and are converged to about 5%, except beside narrow peaks and in dips. Those at the Fermi level are averaged over about 0.1 eV, so beside a steep edge they take in its tail.", "The rest of the states lies in shells that aren't named, such as most elements' outer s, or in no orbital, as between the atoms. Most metals' empty p shells aren't projected on, so their neighbours' counts and shares take in part of that weight.", "The empty d shell of Ba is projected on for the shares, and not for the counts.", "The d shell of Ba is wide enough to take in part of the neighbours' states, so its weight at the Fermi level can be too high.", "These states are calculated without spin–orbit coupling, which would split Ba 5p, I 5p and Tl 6p."], "values": {"filled_shells": {"Tl 6s": {"electrons_per_atom": 1.7, "centre_eV": -6.14, "lower_mark_eV": -6.7, "upper_mark_eV": -5.5}, "Tl 6p": {"electrons_per_atom": 4.0, "centre_eV": -0.67, "lower_mark_eV": -3.0, "upper_mark_eV": -0.5}, "Ba 5p": {"electrons_per_atom": 6.0, "centre_eV": -15.0, "lower_mark_eV": -15.5, "upper_mark_eV": -14.6}, "I 5p": {"electrons_per_atom": 5.7, "centre_eV": -5.51, "lower_mark_eV": -6.0, "upper_mark_eV": -5.2}}, "states_at_the_fermi_level_per_eV_per_atom": 0.42, "mean_states_per_eV_per_atom_in_ranges_from_the_fermi_level": {"−1.5 to 0 eV": 0.44, "−0.3 to 0 eV": 0.36, "0 to 0.3 eV": 0.55, "0 to 1.5 eV": 0.82}, "shares_at_the_fermi_level_percent": {"Ba 5d": 79, "Tl 6p": 7, "I 5p": 4, "the rest": 11}, "states_at_the_fermi_level_per_eV_per_atom_of_its_element": {"Tl 6s": 0.002, "Tl 6p": 0.35, "Ba 5d": 0.66, "I 5p": 0.036}}, "structure": {"cell": {"a": 8.692, "b": 14.841, "c": 8.534, "beta": 109.12}, "sites": [["Tl", "2a", 0, 0, 0], ["Ba", "4i", 0.2338, 0, 0.7536], ["Ba", "8j", 0.2375, 0.1596, 0.2376], ["I", "2d", 0, 0.5, 0.5], ["I", "4g", 0, 0.3361, 0], ["I", "4h", 0, 0.1756, 0.5]], "relaxed_in": "r²SCAN+rVV10", "starting_structure": "a calculated one from the Alexandria database"}, "ground_state": {"method": "r²SCAN+rVV10", "program": "our DFT code", "energy_above_hull_meV_per_atom": 0, "magnetic_order": "none"}, "notes_on_the_results": {"notes": ["Within 1.5 eV of the Fermi level the density of states, per eV and atom and averaged over about 0.1 eV, is highest (1.56) at −0.65 eV. It stays above half of that from −0.83 to −0.53 eV. Unaveraged, it is under 0.002, as in a gap or a very light band, from about −4.99 to −0.89 eV."]}, "run_times": {"this_property": ["Our DFT code, r²SCAN+rVV10 single point with density of states, 2 runs (12 atoms, 5×5×5 k-mesh, 648-point k-mesh for the density of states): 64 to 91 s each on 16 vCPUs.", "Of these, the runs added for the analysis of the shells (methods run: r²SCAN+rVV10) used 24 vCPU-minutes.", "Of these, the runs added for the analysis of the Fermi level (methods run: r²SCAN+rVV10) used 17 vCPU-minutes.", "A calculation may also rest on runs that weren't added for it."]}}